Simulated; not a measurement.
{"formula": "Sc3Fe2RhGe3", "space_group": "Amm2", "property": "Bader charges", "method": {"name": "r²SCAN, with Bader's analysis of the density", "program": "our DFT code", "known_error": "In our tests on over 100 crystals, our DFT code's and VASP's mean charges of an element differed by 0.01 e in the median, and by about 0.3 e at most, in perchlorates, where our DFT code's match a calculation with all the electrons."}, "notes": ["Sites are numbered by element in the order of the structure's list, and are given only where an element's atoms differ by 0.05 e or more.", "A Bader charge is not an oxidation state: in a salt it's usually smaller, and in an alloy it also counts how the atoms share the space.", "Our own script averages the atoms' charges, and gives any maximum of the density on a bond between two like atoms of a non-metal or metalloid to those atoms.", "Electrons between the atoms, as in an electride, count as an atom's unless the density has a maximum there.", "The remaining notes are on the crystal's structure and ground state.", "r²SCAN puts the magnetic metals Cr, Fe and Co too low in energy beside many of their compounds, so one that has been made can seem unstable, most of all where that element is among its competing phases.", "r²SCAN can give a metal moments that are too large, or that the real one lacks, and can choose the wrong order."], "caution": "The crystal's structure or ground state is in some doubt; see the notes after the results.", "structure": {"cell": {"a": 3.813, "b": 11.516, "c": 6.661}, "sites": [["Sc", "2a", 0, 0, 0], ["Sc", "4d", 0, 0.2086, 0.3537], ["Fe", "4e", 0.5, 0.1225, 0.6907], ["Rh", "2b", 0.5, 0, 0.3284], ["Ge", "2a", 0, 0, 0.5782], ["Ge", "4e", 0.5, 0.1689, 0.0635]], "relaxed_in": "r²SCAN", "starting_structure": "a calculated one from the Open Quantum Materials Database"}, "values": {"mean_charges_e": {"Sc": 1.56, "Fe": -0.06, "Rh": -1.02, "Ge": -1.19}, "charges_of_unlike_sites_e": {"Ge1": -0.77, "Ge2": -1.4}, "mean_basin_volumes_Å3": {"Sc": 10.8, "Fe": 15.0, "Rh": 20.6, "Ge": 21.1}}, "ground_state": {"method": "r²SCAN", "program": "our DFT code", "energy_above_hull_meV_per_atom": 34, "magnetic_order": "antiferromagnetic"}, "notes_on_the_results": {"notes": ["The remaining notes are on the crystal's structure and ground state.", "Against the structure on which the magnetic orders were first compared, the lowest one's relaxation strains the crystal by up to 1.8% and shifts atoms by up to 0.12 Å."]}, "run_times": {"this_property": ["Our DFT code, r²SCAN single point with Bader charges (18 atoms, 324 k-points, spin-polarised): 1.9 min on 16 vCPUs (AMD EPYC)."]}}